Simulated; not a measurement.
{"title": "Selective deposition: MoOCl₄ [tetrachlorooxomolybdenum] on a layer of the inhibitor Si(nPr)(OMe)₃ [trimethoxy(propyl)silane] on amorphous SiO₂ with 4.1 OH per nm²", "layer": {"each_molecule_binds_by": "Si(nPr)(OMe)₃ + H* → SiC₅H₁₃O₂* + CH₄O", "molecules_in_the_full_cell": 4, "molecules_per_nm2": 2.8, "note": "The layer is taken as given here, whether or not it would form and last at a process's temperature."}, "notation": "A star marks what is bound to the surface, and an inhibitor's group is written as its formula in square brackets.", "series": [{"series": "Selective deposition: MoOCl₄ [tetrachlorooxomolybdenum] on a layer of Si(nPr)(OMe)₃ [trimethoxy(propyl)silane] on each surface", "what_changes": "the surface"}, {"series": "Selective deposition: each precursor on a layer of Si(nPr)(OMe)₃ [trimethoxy(propyl)silane] on amorphous SiO₂ with 4.1 OH per nm²", "what_changes": "the precursor"}, {"series": "Selective deposition: MoOCl₄ [tetrachlorooxomolybdenum] on a layer of each inhibitor on amorphous SiO₂ with 4.1 OH per nm²", "what_changes": "the inhibitor"}], "method": {"slab": "The slab was cut from a glass that the learned potential PET-MAD-S 1.6 quenched from the melt, and that r²SCAN+rVV10 relaxed to zero stress. Its lower part is held, and the cut bonds there are capped with H or OH. That potential chose which silanols to condense, and annealed the top, and r²SCAN+rVV10 then chose among several forms. Learned potentials proposed the layer's packing. For this record DFT relaxed all but the 34 held atoms of the slab's 181 (Si₃₃C₂₀H₆₀O₆₈), in a periodic cell of 12.05 by 12.04 Å at 91° (1.45 nm²) that is 30 Å high. Those atoms and that height are the full layer's.", "dft": "Plane-wave PAW DFT, with a cutoff of 540 eV (around which the plane waves fade out), the Γ point alone, Gaussian smearing of 0.01 eV and a dipole correction. Each gas is one molecule in a box, at the same cutoff. Structures were converged on r²SCAN+rVV10's own forces, to 0.05 eV/Å, or at worst 0.1, unless a doubt says otherwise, by our optimiser, in which a learned potential only chooses the next point. Each energy is then a single point with a search for lower electronic states, magnetic ones included. The values in HSE06-D3(BJ), optB88-vdW and rev-vdW-DF2 are such single points on r²SCAN+rVV10's structures, and not those methods' own minima or saddles.", "search": "The structures were proposed by the potential PET-MAD (PET-MAD-S 1.6, learned from r²SCAN without spin), with D3(BJ) added. For binding, the whole precursor was dropped on the layer from up to 32 starts, and the lowest were briefly annealed with the layer. A reaction's own start counts as bound too, unless the potential's way in to it has a hump that would hinder it. A lower start behind such a hump is noted, or listed as a reaction if it binds by over 1.8 eV. Each search's energies count from the lowest, in DFT, of a few forms of the layer alone, among them any lower one that it had itself made. These reactions were searched, unless a note says otherwise: the sort that is fastest on the clean face and up to two others, at the roomiest places that the layer leaves, and the likeliest of a few sorts of attack on the inhibitor. For each, the precursor was lowered into the layer from up to 32 starts, held with its bonds half made, and annealed. The lowest structures were climbed to saddles, or scanned along those bonds. Where the top was low, the precursor was also drawn back out by stages, to look for a higher point on its way in. DFT then converged the best path's top and its products, but didn't follow the path between them. A saddle has a negative curvature in DFT along the reacting bonds, and may have soft unstable motions besides. Where none was reached, the top is a structure that springs held, without the springs' energy, which can lie above or below the true saddle. Where the way in has a top too, the values are for the one whose free energy at 500 K is estimated to be higher, and each rate takes whichever is higher by its own method and temperature. A second learned potential also annealed some of the best structures, and its structure is used where DFT found that clearly lower. A lower pose or path, or another reaction altogether, may exist.", "warnings": "The optimiser's points go through the program's interface for dynamics, which can warn of a trajectory's energy whenever the search jumps to an unrelated structure. A real change of electronic state at a given structure shows against its single point, and is then listed as a doubt.", "states": "All of these are r²SCAN+rVV10's, unless a key names another method. An atom's number is its place in the cell, and a bonded neighbour is any atom within about 1.3 times the sum of the covalent radii, which at a saddle can be a mere contact. Energies count from the surface before the step, with any arriving gas far away. A slab's gap and edges are those of the whole thin slab at its k-points, surface states and underside included, so they aren't the material's own. The dipole is the whole cell's, and is positive where its positive end is on top. The room above a site is the mean distance to the inhibitors' nearest heavy atom from points 1.5, 3 and 4.5 Å above it, each counted up to 6 Å. Positions are those of the precursor and the atoms that hold it, with the vacuum along +z.", "rates": "Rates are by transition-state theory, from each named method's energies on r²SCAN+rVV10's structures, with a value for each temperature. The spread is the range of the methods' logarithms. rev-vdW-DF2 and optB88-vdW are close kin, so their agreement shows little. Gases are ideal, with their translation, rigid rotation, symmetry number and spin. Calculated vibrations are r²SCAN+rVV10's harmonic ones, of the whole molecule and of the surface's light atoms that it engages. A small imaginary one counts as real, and any under 50 cm⁻¹ is raised to that. Vibrations from the clean face are r²SCAN+rVV10's harmonic ones for the same sort of state without the inhibitor, so they leave out any entropy that crowding takes. Estimated vibrations come from a rule of ours, which turns a gas's rigid motions into soft vibrations and is fitted to calculated ones, so their prefactors are only typical ones. On 919 calculated states, most of them outside that fit, it misses the free energy's thermal part by 12% on average (about 13-fold in a rate at 280 °C), and by far more with bulky ligands, so it's shifted to match a like calculated state where there is one. Every site is taken to cover 0.2 nm², to match the calculated one, to ignore its neighbours and to trap each molecule that strikes it while it's empty. Desorption follows from that by detailed balance. “At once” marks a constant over kT/h, about 10¹³ s⁻¹, where this theory fails and no spread is given. A reaction's rate is how fast an unreacted site is converted for good, if that were its only reaction. A product can fall back until its by-product leaves, or until a further step uses it up, which is assumed to take a second. Only the time that a site spends unreacted is counted, so a rate can exceed that step's. The rate includes the wait for a molecule, so it can't exceed the collisions, and methods that all reach that limit may still differ on the barrier. Tunnelling, other conformers and a weakly bound molecule's free gliding are left out, so the spread isn't the whole error. These are single steps on an ideal face, and not rates of growth."}, "known_errors": ["This method's transition states missed our check against measurements: r²SCAN+rVV10 put 18 of 19, mostly of small molecules on silicon and metals, lower against the gas than experiments do, and was off by 0.38 eV on average (76% of their mean size, or 3.7 decades in a rate at 250 °C), and rev-vdW-DF2 by 0.30 eV (59%). A second check judged r²SCAN+rVV10's mean errors by pass marks that we fixed beforehand. Its measurements are mostly of small molecules, and its desorptions mostly of weakly bound ones, near 200 K. The 55 free-energy barriers to desorption from metals were 22% off, mostly too high, which passes, but is no better than guessing one value for all (rev-vdW-DF2 was 30% off, mostly too low, and misses). Without Au and Ag r²SCAN+rVV10's error is 32%, which would miss. The 31 on bare oxides and graphite were 18% off, which passes (rev-vdW-DF2 was 29% off, and misses). The 20 prefactors of desorption were 1.5 decades off, mostly too high, which only just passes, but is no better than guessing one value for all. The 16 free-energy barriers to a first reaction on metals were 26% off, mostly too low, which misses (rev-vdW-DF2 was 26% off, mostly too low, and misses). The 14 free-energy barriers to a layer's decomposition on metals were 51% off, mostly too high, which misses, and is no better than guessing one value for all (rev-vdW-DF2 was 50% off, and misses). The worst was four times too high, in a perfect layer that left its fragments no free site, and 3 more layers gave no value. The 10 chances that a precursor reacts at a collision were 4.2 decades off, too high in 8, which misses, and is no better than guessing one value for all (rev-vdW-DF2 was 4.0 decades off, too high in 8, and misses). About half of those references are our estimates from the dose that saturates a face, whereas the calculation is for its best site. The 12 chances that H₂ or CH₄ reacts at a collision with a metal were 1.6 decades off, too high in 12, which passes (rev-vdW-DF2 was 1.0 decades off, too high in 10, and passes). The 43 full layers' densities were 27% off, which misses. On metals the outcome was right for 42 of 43 molecules that react on heating, and 18 of 27 that leave whole, which misses. Another 5 of its slowest cases hadn't ended. No rate was checked for a precursor of Mo, Ru or Hf, on a native oxide, or for any precursor on a layer.", "The layer is one packing in a small periodic cell, on an ideal slab, and a missing molecule repeats in every cell. A real layer has a range of gaps, and boundaries and dirt, and can spread aside to make room. A co-reactant can also change it, as by hydrolysing a silane's remaining ligands. So these numbers don't say whether a real film grows. No barrier in a layer has been checked against a measurement.", "Forty cases on layers were searched again, from another seed and with twice the effort. In r²SCAN+rVV10, 76 bound states moved by 0.06 eV on average (5% of the binding), and three were lower by 0.2 to 0.9 eV. 126 reactions' tops moved by 0.15 eV (13% of their mean distance from the gas's level): 12 were lower by 0.2 to 1.3 eV, and 14 higher by 0.2 to 1.0. So the fastest rate at 250 °C moved over a hundredfold on 17 of 75 faces. Both searches share their potentials and their rules for sites, and can miss the same path.", "Outside the rates, energies are electronic ones, extrapolated to no smearing, with no zero-point, thermal or entropy terms and no spin–orbit coupling. They hold for this slab and coverage, and the slab's size wasn't varied for this case.", "These are calculated steps on ideal slabs, and no forecast of whether or where a film grows, even where the methods agree. A rule that we built on such steps called 22 of 50 published cases of selective deposition rightly (44%), where always saying “no selectivity” gets 25.", "The SiO₂ slab isn't in its lowest form. The values here count from the slab as it was prepared, unless they say otherwise."], "doubts": ["This is one patch of 1.5 nm² of one glass, whose sites differ from each other and from other patches'. It has strained small rings, and hollows about 5 Å deep."], "on_the_full_layer": {"doubts": ["Some of these results are doubtful; see the notes after them."], "the_layer_alone": {"room_above_the_roomiest_site_Å": 2.5, "gap_eV": {"r²SCAN+rVV10": 5.31, "HSE06-D3(BJ)": 6.31}, "band_edges_from_the_vacuum_eV": {"r²SCAN+rVV10": {"highest_filled": -6.47, "lowest_empty": -1.16}, "HSE06-D3(BJ)": {"highest_filled": -7.2, "lowest_empty": -0.89}}, "dipole_e_Å": 0.1}, "binding": {"value": {"quantity": "adsorption energy of the whole precursor, which is negative where it binds", "eV": {"r²SCAN+rVV10": -0.53, "HSE06-D3(BJ)": -0.62, "optB88-vdW": -0.67, "rev-vdW-DF2": -0.48}, "agreement": "The slab's 4 methods with dispersion agree on the sign, and span 0.19 eV, or 36% of r²SCAN+rVV10's value."}, "held_by": "no bond or hydrogen bond, going by distances", "shortest_distances_Å": {"its Cl to an inhibitor's H": 2.87}, "height_of_its_Mo_above_the_undisturbed_layer's_highest_heavy_atom_Å": 1.2, "bader_charge_of_the_bound_molecule_e": -0.02}, "reactions": [{"sort": "exchange of its Cl with the face's O–H", "equation": "O–H* + MoOCl₄ → O–MoOCl₃* + HCl"}, {"sort": "an attack across the Si–O bond that anchors the inhibitor", "equation": "O–[C₅H₁₃O₂Si]* + MoOCl₄ → O–MoOCl₃* + [C₅H₁₃O₂Si]Cl", "outcome": "DFT converged a saddle, which in the learned potential leads from the whole precursor to the products. On the way in between the inhibitors, the potential found no hump that lay above both its own top of the reaction and a level 1.1 eV under the gas.", "values": [{"quantity": "energy of the saddle, from the layer and the gas apart", "eV": {"r²SCAN+rVV10": 1.44, "HSE06-D3(BJ)": 1.47, "optB88-vdW": 1.29, "rev-vdW-DF2": 1.57}, "agreement": "The slab's 4 methods with dispersion agree on the sign, and span 0.28 eV, or 19% of r²SCAN+rVV10's value."}, {"quantity": "barrier, from the bound precursor to the saddle", "eV": {"r²SCAN+rVV10": 1.97, "HSE06-D3(BJ)": 2.09, "optB88-vdW": 1.95, "rev-vdW-DF2": 2.05}, "agreement": "The slab's 4 methods with dispersion span 0.14 eV, or 7% of r²SCAN+rVV10's value."}, {"quantity": "reaction energy with all the products on the surface, from the layer and the gas apart", "eV": {"r²SCAN+rVV10": 0.09, "HSE06-D3(BJ)": 0.03, "optB88-vdW": 0.09, "rev-vdW-DF2": 0.26}, "agreement": "The slab's 4 methods with dispersion agree on the sign, and span 0.23 eV, about a value near zero."}, {"quantity": "reaction energy with its last product in the gas, from the layer and the gas apart", "eV": {"r²SCAN+rVV10": 0.91, "HSE06-D3(BJ)": 0.72, "optB88-vdW": 1.11, "rev-vdW-DF2": 0.89}, "agreement": "The slab's 4 methods with dispersion agree on the sign, and span 0.39 eV, or 43% of r²SCAN+rVV10's value."}], "states": [{"state": "the reaction's top", "energy_eV": 1.44, "lengths_Å": {"Si140–Cl184": 2.33, "Mo182–O96": 2.01, "Si140–O96": 2.3, "Mo182–Cl184": 2.6}, "height_of_its_Mo_above_the_undisturbed_layer's_highest_heavy_atom_Å": -2.5, "bonded_neighbours_Å": {"O96": "Si74 1.66, Mo182 2.01", "Si140": "O152 1.63, O157 1.64, C143 1.86, Cl184 2.33", "Mo182": "O183 1.66, O96 2.01, Cl185 2.27, Cl187 2.31, Cl186 2.35, Cl184 2.60", "Cl184": "Si140 2.33, Mo182 2.60"}, "bader_charges_e": {"O96": -1.42, "Si140": 3.07, "Mo182": 2.51, "Cl184": -0.71}, "gap_eV": {"r²SCAN+rVV10": 1.36, "HSE06-D3(BJ)": 2.32}, "dipole_e_Å": -0.29}, {"state": "the products on the surface", "energy_eV": 0.09, "lengths_Å": {"Si140–Cl184": 2.05, "Mo182–O96": 1.88, "Si140–O96": 4.69, "Mo182–Cl184": 4.36}, "height_of_its_Mo_above_the_undisturbed_layer's_highest_heavy_atom_Å": -2.3, "bonded_neighbours_Å": {"O96": "Si74 1.63, Mo182 1.88", "Si140": "O152 1.62, O157 1.67, C143 1.85, Cl184 2.05", "Mo182": "O183 1.65, O96 1.88, Cl185 2.30, Cl187 2.32, Cl186 2.33", "Cl184": "Si140 2.05"}, "bader_charges_e": {"O96": -1.32, "Si140": 3.14, "Mo182": 2.56, "Cl184": -0.78}, "gap_eV": {"r²SCAN+rVV10": 1.47, "HSE06-D3(BJ)": 2.49}, "dipole_e_Å": -0.36}, {"state": "the surface without what leaves", "energy_eV": 0.91, "lengths_Å": {"Mo182–O96": 1.85}, "height_of_its_Mo_above_the_undisturbed_layer's_highest_heavy_atom_Å": -2.4, "bonded_neighbours_Å": {"O96": "Si74 1.63, Mo182 1.85", "Mo182": "O183 1.65, O96 1.85, Cl185 2.30, Cl187 2.30, Cl186 2.32"}, "bader_charges_e": {"O96": -1.29, "Mo182": 2.53}, "gap_eV": {"r²SCAN+rVV10": 1.16, "HSE06-D3(BJ)": 2.19}, "dipole_e_Å": -0.47}], "positions_Å": {"the reaction's top": "Si74 7.41 1.92 14.92; O96 7.39 2.78 16.34; Si140 5.26 3.29 17.01; C143 4.36 1.74 17.50; O152 4.72 4.79 17.38; O157 5.10 3.29 15.38; Mo182 8.77 2.94 17.80; O183 10.17 2.85 16.93; Cl184 6.47 3.17 19.00; Cl185 8.67 5.21 17.87; Cl186 8.43 0.63 18.06; Cl187 9.56 2.90 19.97"}}], "not_searched": ["The clean face's reaction O–H* + MoOCl₄ → O–MoCl₄(OH)* wasn't searched here."], "rates": {"celsius": [250, 400, 550], "gas_pressure_Pa": 10, "log10_collisions_with_a_site_per_second": [4.2, 4.1, 4.1], "the_whole_molecule": {"vibrations": "estimated", "entropy_of_adsorption_J_per_mol_K_at_400_C_and_1_bar": -166, "desorption": {"log10_rate_constant_per_second": {"r²SCAN+rVV10": [12.8, "at once", "at once"], "rev-vdW-DF2": ["at once", "at once", "at once"], "optB88-vdW": [11.5, 12.7, "at once"], "HSE06-D3(BJ)": [12.0, 13.1, "at once"]}}, "log10_share_of_sites_taken_if_it_did_not_react": {"r²SCAN+rVV10": [-8.7, -9.6, -10.1], "rev-vdW-DF2": [-9.2, -10.0, -10.5], "optB88-vdW": [-7.4, -8.6, -9.3], "HSE06-D3(BJ)": [-7.9, -9.0, -9.6], "spread": [1.8, 1.4, 1.2]}}, "reactions": [{"equation": "O–H* + MoOCl₄ → O–MoOCl₃* + HCl"}, {"equation": "O–[C₅H₁₃O₂Si]* + MoOCl₄ → O–MoOCl₃* + [C₅H₁₃O₂Si]Cl, where the inhibitor's group is in square brackets", "vibrations": "estimated", "over_its_transition_state_from_the_bound_molecule": {"log10_prefactor_per_second_at_400_C": 12.4, "arrhenius_activation_energy_eV_at_400_C": {"r²SCAN+rVV10": 1.97, "rev-vdW-DF2": 2.05, "optB88-vdW": 1.95, "HSE06-D3(BJ)": 2.09}, "log10_rate_constant_per_second": {"r²SCAN+rVV10": [-6.6, -2.4, 0.3], "rev-vdW-DF2": [-7.4, -3.0, -0.2], "optB88-vdW": [-6.4, -2.2, 0.4], "HSE06-D3(BJ)": [-7.8, -3.3, -0.4], "spread": [1.4, 1.1, 0.8]}}, "log10_reverse_rate_constant_per_second": {"r²SCAN+rVV10": [-0.3, 2.7, 4.6], "rev-vdW-DF2": [0.0, 2.9, 4.8], "optB88-vdW": [1.1, 3.8, 5.5], "HSE06-D3(BJ)": [-1.3, 2.0, 4.0], "spread": [2.4, 1.8, 1.5]}, "desorption_of_its_by_product": {"log10_rate_constant_per_second": {"r²SCAN+rVV10": [12.7, "at once", "at once"], "rev-vdW-DF2": ["at once", "at once", "at once"], "optB88-vdW": [10.8, 12.8, "at once"], "HSE06-D3(BJ)": ["at once", "at once", "at once"]}}, "log10_chance_that_a_colliding_molecule_reacts_before_it_leaves": {"r²SCAN+rVV10": [-19.4, -16.1, -13.9], "rev-vdW-DF2": [-20.7, -17.1, -14.7], "optB88-vdW": [-18.0, -14.9, -13.0], "HSE06-D3(BJ)": [-19.8, -16.3, -14.1], "spread": [2.7, 2.2, 1.7]}, "log10_rate_per_site_per_second_if_it_were_the_only_reaction": {"r²SCAN+rVV10": [-15.3, -12.0, -9.8], "rev-vdW-DF2": [-16.6, -13.0, -10.6], "optB88-vdW": [-13.8, -10.8, -8.9], "HSE06-D3(BJ)": [-15.6, -12.2, -10.0], "spread": [2.8, 2.2, 1.7]}}]}, "notes_on_the_results": {"doubts": ["D3's coefficients for Mo switch near these structures, by a step of about 0.11 eV for each such atom, so HSE06-D3(BJ)'s values are less sure."]}}, "on_the_layer_with_one_molecule_missing": {"the_layer_alone": {"room_above_the_roomiest_site_Å": 3.2, "gap_eV": {"r²SCAN+rVV10": 5.48, "HSE06-D3(BJ)": 6.57}, "band_edges_from_the_vacuum_eV": {"r²SCAN+rVV10": {"highest_filled": -6.61, "lowest_empty": -1.13}, "HSE06-D3(BJ)": {"highest_filled": -7.44, "lowest_empty": -0.87}}, "dipole_e_Å": 0.13}, "binding": {"value": {"quantity": "adsorption energy of the whole precursor, which is negative where it binds", "eV": {"r²SCAN+rVV10": -1.05, "HSE06-D3(BJ)": -1.09, "optB88-vdW": -1.23, "rev-vdW-DF2": -0.87}, "agreement": "The slab's 4 methods with dispersion agree on the sign, and span 0.36 eV, or 34% of r²SCAN+rVV10's value."}, "held_by": "no bond or hydrogen bond, going by distances", "shortest_distances_Å": {"its Mo to the face's O": 2.7}, "height_of_its_Mo_above_the_undisturbed_layer's_highest_heavy_atom_Å": -2.1, "bader_charge_of_the_bound_molecule_e": -0.04}, "reactions": [{"sort": "exchange of its Cl with the face's O–H", "equation": "O–H* + MoOCl₄ → O–MoOCl₃* + HCl", "outcome": "DFT converged a saddle, which in the learned potential leads from the whole precursor to the products. On the way in between the inhibitors, the potential found no hump that lay above both its own top of the reaction and a level 1.1 eV under the gas.", "values": [{"quantity": "energy of the saddle, from the layer and the gas apart", "eV": {"r²SCAN+rVV10": -0.24, "HSE06-D3(BJ)": -0.24, "optB88-vdW": -0.37, "rev-vdW-DF2": -0.06}, "agreement": "The slab's 4 methods with dispersion agree on the sign, and span 0.31 eV, or 129% of r²SCAN+rVV10's value."}, {"quantity": "barrier, from the bound precursor to the saddle", "eV": {"r²SCAN+rVV10": 0.81, "HSE06-D3(BJ)": 0.85, "optB88-vdW": 0.86, "rev-vdW-DF2": 0.8}, "agreement": "The slab's 4 methods with dispersion span 0.06 eV, or 7% of r²SCAN+rVV10's value."}, {"quantity": "that top less the same reaction's on the clean face, each from its own reactants apart, in its own cell and at its own best site, which needn't be the same one", "eV": {"r²SCAN+rVV10": 0.06, "HSE06-D3(BJ)": 0.1, "optB88-vdW": -0.03, "rev-vdW-DF2": 0.14}, "agreement": "The slab's 4 methods with dispersion lie on both sides of zero, and span 0.17 eV, about a value near zero."}, {"quantity": "reaction energy with all the products on the surface, from the layer and the gas apart", "eV": {"r²SCAN+rVV10": -0.54, "HSE06-D3(BJ)": -0.59, "optB88-vdW": -0.71, "rev-vdW-DF2": -0.38}, "agreement": "The slab's 4 methods with dispersion agree on the sign, and span 0.33 eV, or 61% of r²SCAN+rVV10's value."}, {"quantity": "reaction energy with its last product in the gas, from the layer and the gas apart", "eV": {"r²SCAN+rVV10": 0.19, "HSE06-D3(BJ)": 0.02, "optB88-vdW": 0.02, "rev-vdW-DF2": 0.27}, "agreement": "The slab's 4 methods with dispersion agree on the sign, and span 0.25 eV, or 132% of r²SCAN+rVV10's value."}], "states": [{"state": "the reaction's top", "energy_eV": -0.24, "lengths_Å": {"H93–Cl167": 1.6, "Mo162–O96": 1.99, "O92–H93": 1.18, "H97–O92": 1.01, "Mo162–Cl167": 2.82, "O96–H97": 1.57}, "height_of_its_Mo_above_the_undisturbed_layer's_highest_heavy_atom_Å": -2.6, "bonded_neighbours_Å": {"O92": "H97 1.01, H93 1.18, Si72 1.66", "H93": "O92 1.18, Cl167 1.60", "O96": "Si74 1.64, Mo162 1.99", "H97": "O92 1.01", "Mo162": "O163 1.66, O96 1.99, Cl164 2.28, Cl166 2.30, Cl165 2.32, Cl167 2.82", "Cl167": "H93 1.60, Mo162 2.82"}, "bader_charges_e": {"O92": -1.41, "H93": 0.58, "O96": -1.41, "H97": 0.66, "Mo162": 2.52, "Cl167": -0.62}, "gap_eV": {"r²SCAN+rVV10": 1.05, "HSE06-D3(BJ)": 2.09}, "dipole_e_Å": -0.49}, {"state": "the products on the surface", "energy_eV": -0.54, "lengths_Å": {"H93–Cl167": 1.62, "Mo162–O96": 1.89, "O92–H93": 2.68, "H97–O92": 0.98, "Mo162–Cl167": 3.7, "O96–H97": 2.85}, "height_of_its_Mo_above_the_undisturbed_layer's_highest_heavy_atom_Å": -2.7, "bonded_neighbours_Å": {"O92": "H97 0.98, Si72 1.60", "H93": "O137 1.15, Cl167 1.62", "O96": "Si74 1.64, Mo162 1.89", "H97": "O92 0.98", "Mo162": "O163 1.65, O96 1.89, Cl165 2.29, Cl164 2.30, Cl166 2.31", "Cl167": "H93 1.62"}, "bader_charges_e": {"O92": -1.47, "H93": 0.58, "O96": -1.32, "H97": 0.62, "Mo162": 2.52, "Cl167": -0.67}, "gap_eV": {"r²SCAN+rVV10": 1.35, "HSE06-D3(BJ)": 2.39}, "dipole_e_Å": -0.31}, {"state": "the surface without what leaves", "energy_eV": 0.19, "lengths_Å": {"Mo162–O96": 1.84, "H97–O92": 0.96, "O96–H97": 2.93}, "height_of_its_Mo_above_the_undisturbed_layer's_highest_heavy_atom_Å": -2.8, "bonded_neighbours_Å": {"O92": "H97 0.96, Si72 1.61", "O96": "Si74 1.65, Mo162 1.84", "H97": "O92 0.96", "Mo162": "O163 1.65, O96 1.84, Cl164 2.29, Cl166 2.30, Cl165 2.36"}, "bader_charges_e": {"O92": -1.45, "O96": -1.28, "H97": 0.62, "Mo162": 2.53}, "gap_eV": {"r²SCAN+rVV10": 0.97, "HSE06-D3(BJ)": 2.03}, "dipole_e_Å": -0.29}], "positions_Å": {"the reaction's top": "Si72 8.67 5.58 14.47; Si74 7.30 1.99 14.81; O92 7.40 5.43 15.54; H93 7.29 5.65 16.69; O96 6.96 2.96 16.08; H97 7.15 4.45 15.62; Mo162 5.58 2.94 17.51; O163 4.79 1.55 17.10; Cl164 4.29 3.51 19.31; Cl165 4.37 4.39 16.15; Cl166 7.16 2.00 18.89; Cl167 6.87 5.35 18.20"}}, {"sort": "an attack across the Si–O bond that anchors the inhibitor", "equation": "O–[C₅H₁₃O₂Si]* + MoOCl₄ → O–MoCl₄(O[C₅H₁₃O₂Si])*"}], "not_searched": ["The clean face's reaction O–H* + MoOCl₄ → O–MoCl₄(OH)* wasn't searched here."], "rates": {"celsius": [250, 400, 550], "gas_pressure_Pa": 10, "log10_collisions_with_a_site_per_second": [4.2, 4.1, 4.1], "the_whole_molecule": {"vibrations": "estimated", "entropy_of_adsorption_J_per_mol_K_at_400_C_and_1_bar": -166, "desorption": {"log10_prefactor_per_second_at_400_C": 16.6, "arrhenius_activation_energy_eV_at_400_C": {"r²SCAN+rVV10": 0.9, "rev-vdW-DF2": 0.72, "optB88-vdW": 1.08, "HSE06-D3(BJ)": 0.95}, "log10_rate_constant_per_second": {"r²SCAN+rVV10": [7.9, 9.8, 11.1], "rev-vdW-DF2": [9.6, 11.2, 12.2], "optB88-vdW": [6.1, 8.5, 9.9], "HSE06-D3(BJ)": [7.4, 9.5, 10.8], "spread": [3.5, 2.7, 2.3]}}, "log10_share_of_sites_taken_if_it_did_not_react": {"r²SCAN+rVV10": [-3.7, -5.7, -7.0], "rev-vdW-DF2": [-5.5, -7.1, -8.1], "optB88-vdW": [-1.9, -4.4, -5.9], "HSE06-D3(BJ)": [-3.3, -5.4, -6.7], "spread": [3.6, 2.7, 2.2]}}, "reactions": [{"equation": "O–H* + MoOCl₄ → O–MoOCl₃* + HCl", "vibrations": "calculated and from the clean face and estimated", "over_its_transition_state_from_the_bound_molecule": {"log10_prefactor_per_second_at_400_C": 11.8, "arrhenius_activation_energy_eV_at_400_C": {"r²SCAN+rVV10": 0.68, "rev-vdW-DF2": 0.67, "optB88-vdW": 0.73, "HSE06-D3(BJ)": 0.72}, "log10_rate_constant_per_second": {"r²SCAN+rVV10": [5.3, 6.7, 7.6], "rev-vdW-DF2": [5.3, 6.8, 7.7], "optB88-vdW": [4.8, 6.3, 7.3], "HSE06-D3(BJ)": [4.9, 6.4, 7.4], "spread": [0.5, 0.5, 0.4]}}, "log10_reverse_rate_constant_per_second": {"r²SCAN+rVV10": [9.2, 9.8, 10.2], "rev-vdW-DF2": [9.0, 9.7, 10.1], "optB88-vdW": [8.9, 9.6, 10.0], "HSE06-D3(BJ)": [8.8, 9.5, 9.9], "spread": [0.4, 0.3, 0.3]}, "desorption_of_its_by_product": {"log10_prefactor_per_second_at_400_C": 15.7, "arrhenius_activation_energy_eV_at_400_C": {"r²SCAN+rVV10": 0.66, "rev-vdW-DF2": 0.59, "optB88-vdW": 0.65, "HSE06-D3(BJ)": 0.55}, "log10_rate_constant_per_second": {"r²SCAN+rVV10": [9.3, 10.8, 11.7], "rev-vdW-DF2": [10.0, 11.3, 12.1], "optB88-vdW": [9.4, 10.8, 11.7], "HSE06-D3(BJ)": [10.4, 11.6, 12.3], "spread": [1.1, 0.8, 0.6]}}, "log10_chance_that_a_colliding_molecule_reacts_before_it_leaves": {"r²SCAN+rVV10": [-2.9, -3.2, -3.4], "rev-vdW-DF2": [-4.3, -4.4, -4.5], "optB88-vdW": [-1.5, -2.2, -2.6], "HSE06-D3(BJ)": [-2.6, -3.1, -3.4], "spread": [2.8, 2.2, 1.9]}, "log10_rate_per_site_per_second_if_it_were_the_only_reaction": {"r²SCAN+rVV10": [1.3, 0.9, 0.6], "rev-vdW-DF2": [-0.2, -0.3, -0.4], "optB88-vdW": [2.7, 1.9, 1.5], "HSE06-D3(BJ)": [1.6, 1.0, 0.7], "spread": [2.9, 2.2, 1.9]}}, {"equation": "O–[C₅H₁₃O₂Si]* + MoOCl₄ → O–MoCl₄(O[C₅H₁₃O₂Si])*, where the inhibitor's group is in square brackets", "note": "By r²SCAN+rVV10 at 400 °C its product mostly falls back, so its rate rests on the assumed further step, and would be higher if that is quicker.", "vibrations": "estimated", "over_its_transition_state_from_the_bound_molecule": {"log10_prefactor_per_second_at_400_C": 11.8, "log10_rate_constant_per_second": {"r²SCAN+rVV10": [-12.1, -6.8, -3.4], "rev-vdW-DF2": [-11.7, -6.4, -3.1], "optB88-vdW": [-12.0, -6.7, -3.3], "HSE06-D3(BJ)": [-14.4, -8.6, -4.9], "spread": [2.7, 2.2, 1.8]}}, "log10_rate_per_site_per_second_if_it_were_the_only_reaction": {"r²SCAN+rVV10": [-15.8, -14.0, -14.0], "rev-vdW-DF2": [-17.1, -14.5, -14.4], "optB88-vdW": [-13.9, -12.4, -12.7], "HSE06-D3(BJ)": [-17.7, -14.7, -14.6], "spread": [3.8, 2.3, 1.9]}}]}}, "run_times": ["annealing of the layer with the learned potential PET-MAD and D3(BJ), 2 runs (161 to 181 atoms): 995 to 1,397 s each on 16 vCPUs (AMD EPYC, Intel Xeon).", "search for the precursor's poses on the layer with the learned potential PET-MAD and D3(BJ), 2 runs (167 to 187 atoms): 1,160 to 1,490 s each on 16 vCPUs (AMD EPYC).", "search for the precursor's reaction in the layer with the learned potential PET-MAD and D3(BJ), 4 runs (167 to 187 atoms): 2,185 to 5,125 s each on 16 vCPUs (AMD EPYC, Intel Xeon).", "r²SCAN+rVV10 relaxation of a molecule in the DFT code, with the learned potential PET-MAD choosing the steps, 3 runs (2 to 22 atoms): 15 to 110 s each on 8 vCPUs (AMD EPYC, Intel Xeon).", "r²SCAN+rVV10 single point of a molecule in the DFT code, with a search for lower electronic states, 3 runs (2 to 22 atoms): 16 to 157 s each on 8 vCPUs (AMD EPYC, Intel Xeon).", "r²SCAN+rVV10 relaxation, with the learned potential PET-MAD choosing the steps, 26 runs (161 to 187 atoms): 30 to 558 s each on 16 vCPUs (AMD EPYC, Intel Xeon).", "anneals by molecular dynamics, and relaxations with a learned potential, and not DFT, 7 runs (167 to 187 atoms): 151 to 235 s each on one shared H100.", "r²SCAN+rVV10 single point, with a search for lower electronic states, 15 runs (161 to 187 atoms): 89 to 393 s each on 16 vCPUs (AMD EPYC, Intel Xeon).", "r²SCAN+rVV10 search for a saddle in the DFT code, with the learned potential PET-MAD choosing the steps, 5 runs (167 to 187 atoms): 126 to 636 s each on 16 vCPUs (AMD EPYC, Intel Xeon).", "rev-vdW-DF2 single point, with a search for lower electronic states, 2 runs (161 to 181 atoms): 67 to 73 s each on 16 vCPUs (AMD EPYC).", "optB88-vdW single point, with a search for lower electronic states, 2 runs (161 to 181 atoms): 67 to 68 s each on 16 vCPUs (AMD EPYC).", "HSE06-D3(BJ) single point, with a search for lower electronic states (181 atoms): 14 s on one H100.", "rev-vdW-DF2 single point of a molecule in the DFT code, with a search for lower electronic states, 3 runs (2 to 22 atoms): 15 to 90 s each on 8 vCPUs (AMD EPYC, Intel Xeon).", "optB88-vdW single point of a molecule in the DFT code, with a search for lower electronic states, 3 runs (2 to 22 atoms): 11 to 91 s each on 8 vCPUs (AMD EPYC, Intel Xeon).", "HSE06-D3(BJ) single point of a molecule in the DFT code, with a search for lower electronic states, 2 runs (2 to 6 atoms): 14 to 29 s each on 8 vCPUs (AMD EPYC).", "HSE06-D3(BJ) single point of a molecule in the DFT code, with a search for lower electronic states (22 atoms): 156 s on 16 vCPUs (Intel Xeon).", "rev-vdW-DF2 single points on 7 structures in the DFT code, with a search for lower electronic states (187 atoms): 907 s on 16 vCPUs (Intel Xeon).", "optB88-vdW single points on 7 structures in the DFT code, with a search for lower electronic states (187 atoms): 448 s on 16 vCPUs (AMD EPYC).", "HSE06-D3(BJ) single points on 7 structures in the DFT code, with a search for lower electronic states (187 atoms): 1,889 s on 16 vCPUs (AMD EPYC).", "HSE06-D3(BJ) single point, with a search for lower electronic states (161 atoms): 16 s on one H200.", "rev-vdW-DF2 single points on 6 structures in the DFT code, with a search for lower electronic states (167 atoms): 1,032 s on 16 vCPUs (Intel Xeon).", "optB88-vdW single points on 6 structures in the DFT code, with a search for lower electronic states (167 atoms): 307 s on 16 vCPUs (AMD EPYC).", "HSE06-D3(BJ) single points on 6 structures in the DFT code, with a search for lower electronic states (167 atoms): 2,866 s on 16 vCPUs (Intel Xeon).", "r²SCAN+rVV10 force constants by finite differences in the DFT code, 2 runs (161 to 167 atoms): 247 to 2,520 s each on 16 vCPUs (AMD EPYC, Intel Xeon).", "r²SCAN+rVV10 force constants by finite differences in the DFT code (6 atoms): 155 s on 8 vCPUs (AMD EPYC)."]}